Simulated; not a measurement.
{"formula": "AuSb4", "space_group": "P2_1/c", "property": "band gap", "method": {"name": "HSE06, without phonons or spin–orbit coupling, but for the values that name the coupling", "program": "dft", "known_error": "In our tests HSE06 closed several narrow gaps, of up to 0.3 eV, and an optical one of 0.75 eV. A zero can also be false where the real crystal has a lower symmetry."}, "values": {"band_gap_eV": 0.0, "band_gap_with_spin_orbit_eV": 0.0}, "structure": {"cell": {"a": 6.039, "b": 6.005, "c": 7.967, "beta": 101.01}, "sites": [["Au", "2a", 0, 0, 0], ["Sb", "4e", 0.2056, 0.1874, 0.75], ["Sb", "4e", 0.362, 0.6705, 0.0616]], "relaxed_in": "r²SCAN+rVV10", "starting_structure": "a calculated one from the Alexandria database"}, "ground_state": {"method": "r²SCAN+rVV10", "program": "dft", "energy_above_hull_meV_per_atom": 80, "band_gap_eV": 0.0, "band_gap_with_spin_orbit_eV": 0.0, "magnetic_order": "none"}, "notes_on_the_results": {"notes": ["When HSE06 is made self-consistent with spin–orbit coupling, there is still no gap."]}, "run_times": {"this_property": ["HSE06 single point with band energies (10 atoms, 75 k-points, bands at 9 k-points): 49 s on 16 vCPUs (Intel Xeon).", "r²SCAN+SOC single point with band energies (10 atoms, 96 k-points, with a search for the band edges over many further k-points): 54 s on 16 vCPUs (Intel Xeon).", "HSE06+SOC single point with band energies (10 atoms, 75 k-points, bands at 4 k-points): 7.3 min on 32 vCPUs (Intel Xeon).", "r²SCAN single point (10 atoms, 36 k-points): 10 s on 4 vCPUs (Intel Xeon).", "r²SCAN single point (10 atoms, 336 k-points): 21 s on 16 vCPUs (Intel Xeon).", "r²SCAN single point with band energies (10 atoms, 160 k-points, bands at 244 k-points): 11 s on 16 vCPUs (AMD EPYC).", "Together these used 4.5 vCPU-hours."]}}